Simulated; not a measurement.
{"formula": "Ta2V", "space_group": "Cmcm", "property": "orbital make-up of the electronic states", "method": {"name": "r²SCAN, with Löwdin's projections of the states", "program": "our DFT code", "known_error": "In our tests on 61 crystals, our DFT code and VASP agreed within 0.05 eV on a centre and 1 point on a share nine times in ten, but another choice of orbitals often changes a share by 10 to 60% of itself, and typically moves a centre by 0.1 eV, or by 0.3 for an early metal's d and 0.7 for a metal's p."}, "notes": ["Our DFT code projects the states on free atoms' orbitals, made orthogonal by Löwdin's method, and our own script averages over energy, so counts and shares are approximate.", "A shell's centre is the mean energy of the middle 80% of its filled states, over all its element's atoms, and its marks are the means around their 10% and 90% points. Its count includes its share of the bonds, so a formally empty shell has one too.", "Energies are from the Fermi level, and states are counted down to −17 eV. A shell may have gaps between its marks, so its centre is a mean and needn't be a level. Weight in a distant band can pull a mark far out, and the centre too.", "Densities of states are of both spins, and are converged to about 5%, except beside narrow peaks and in dips. Those at the Fermi level are averaged over about 0.1 eV, so beside a steep edge they take in its tail.", "The rest of the states lies in shells that aren't named, such as most elements' outer s, or in no orbital, as between the atoms. Most metals' empty p shells aren't projected on, so their neighbours' counts and shares take in part of that weight.", "These states are calculated without spin–orbit coupling, which would split Ta 5d."], "structure": {"cell": {"a": 5.16, "b": 9.186, "c": 8.464}, "sites": [["Ta", "4a", 0, 0, 0], ["Ta", "4c", 0, 0.1793, 0.25], ["Ta", "8f", 0, 0.3336, 0.5628], ["V", "8g", 0.2424, 0.4202, 0.25]], "relaxed_in": "r²SCAN", "starting_structure": "a calculated one from the Open Quantum Materials Database"}, "values": {"filled_shells": {"Ta 5d": {"electrons_per_atom": 4.0, "centre_eV": -1.77, "lower_mark_eV": -3.8, "upper_mark_eV": -0.5}, "V 3d": {"electrons_per_atom": 3.9, "centre_eV": -1.36, "lower_mark_eV": -3.3, "upper_mark_eV": -0.4}}, "states_at_the_fermi_level_per_eV_per_atom": 0.52, "mean_states_per_eV_per_atom_in_ranges_from_the_fermi_level": {"−1.5 to 0 eV": 1.57, "−0.3 to 0 eV": 0.88, "0 to 0.3 eV": 0.54, "0 to 1.5 eV": 0.76}, "shares_at_the_fermi_level_percent": {"Ta 5d": 43, "V 3d": 41, "the rest": 16}, "states_at_the_fermi_level_per_eV_per_atom_of_its_element": {"Ta 5d": 0.33, "V 3d": 0.63}}, "ground_state": {"method": "r²SCAN", "program": "our DFT code", "energy_above_hull_meV_per_atom": 55, "magnetic_order": "none"}, "notes_on_the_results": {"notes": ["Within 1.5 eV of the Fermi level the density of states, per eV and atom and averaged over about 0.1 eV, is highest (2.17) at −1.00 eV. It stays above half of that from −1.98 to −0.23 eV, which reaches beyond those 1.5 eV. Within 1.5 eV of the Fermi level it is lowest (0.47) at +0.45 eV."]}, "run_times": {"this_property": ["Our DFT code, r²SCAN single point with density of states (12 atoms, 320 k-points, 1,800-point k-mesh for the density of states): 59 s on 16 vCPUs (Intel Xeon)."]}}